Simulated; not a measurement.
{"formula": "Ag2Zn2F7", "space_group": "Fd-3m", "property": "optical response and colour of a metal", "method": {"name": "r²SCAN", "program": "dft", "known_error": "In our tests on 21 metals, its reflectance near 633 nm missed the measured one by 4 percentage points in the median, but by 19 to 28 in copper, TiN and AuAl₂, and in an earlier test by 38 in VN."}, "notes": ["The spectrum is that of independent particles, without local fields or spin–orbit coupling. The free electrons' damping isn't calculated, but taken as 0.1 eV. The transitions between bands are smeared by 0.1 eV, and their lifetimes, which would smooth peaks and dips, are left out.", "A reflectance is a flat surface's at normal incidence, and the colour is that of its mirror reflection in daylight. They and ε are means over polarisations. The film is free-standing and has that mean ε, and the sunlight is AM1.5G. The sphere is far smaller than the wavelength, and a value for a range is a mean over photon energy.", "These are the figures of the magnetic order that is given, and can change much with that order. The plasma energy and colour can be far off if the moments are false.", "The lowest plasmon is taken as the first energy at which ε₁ rises through zero with an ε₂ under 2, or under 5 if that zero is sharp. The strongest peak of energy loss can lie far higher.", "The remaining notes are on the crystal's structure and ground state.", "Without a U, r²SCAN can turn an insulating oxide or halide with moments into a metal.", "r²SCAN can give a metal moments that are too large, or that the real one lacks, and can choose the wrong order."], "caution": "The crystal's structure or ground state is in some doubt; see the notes after the results.", "structure": {"origin_choice": 2, "cell": {"a": 10.372}, "sites": [["Ag", "16c", 0, 0, 0], ["Zn", "16d", 0.5, 0.5, 0.5], ["F", "8a", 0.125, 0.125, 0.125], ["F", "48f", 0.4193, 0.125, 0.125]], "relaxed_in": "r²SCAN", "starting_structure": "a calculated one from the Alexandria database"}, "values": {"unscreened_plasma_energy_of_free_electrons_eV": 0.49, "lowest_plasmon_eV": 0.88, "interband_onset_eV": null, "width_of_clear_window_above_plasmon_eV": 1.47, "reflectance_percent": {"450 nm": 3, "550 nm": 7, "633 nm": 5, "650 nm": 5}, "permittivity_at_633_nm": {"ε1": 2.1, "ε2": 0.7}, "interband_ε2": {"0.5 eV": 4.5, "0.75 eV": 1.1, "1 eV": 0.19, "1.25 eV": 0.13, "1.5 eV": 0.18, "2 eV": 0.61, "3 eV": 0.3, "5 eV": 0.61}, "colour_CIELAB": {"L*": 30, "a*": -19, "b*": 10, "C*": 21}, "sunlight_absorbed_by_an_opaque_piece_percent": 91, "daylight_through_a_10_nm_film_percent": 92, "absorption_of_a_small_sphere_in_water_um2_per_um3": {"400 to 700 nm": 5.6, "700 to 1350 nm": 1.7}, "mean_interband_ε2_from_800_to_2500_nm": 0.88}, "ground_state": {"method": "r²SCAN", "program": "dft", "energy_above_hull_meV_per_atom": 11, "magnetic_order": "ferromagnetic"}, "notes_on_the_results": {"notes": ["With the transitions between bands, the lowest plasmon lies at 0.88 eV, where the mean ε₁ rises through zero and ε₂, with the free electrons' part, is 0.38.", "Up to 8 eV, the mean ε₂ of the transitions between bands has local peaks of 0.91 at 1.8 eV, 1.3 at 2.5 eV and 1.0 at 6.8 eV. It is already over 1 at 0.3 eV, the lowest energy that is looked at, so no onset is given. But it falls under 1 higher up. Counting only energies below 5 eV, it stays there longest from 2.70 eV, and that stretch ends at 6.71 eV. It stays under 1 from the plasmon up to 2.35 eV, which is a clear window of 1.47 eV.", "Between 0.5 and 5 eV, a small sphere of it in water absorbs with its most prominent peak at 0.69 eV, where its cross-section for each volume is 25 μm² per μm³ and ε is −2.1 + 2.0i. The sphere's plasmon needs ε₁ near −3.5 and a small ε₂.", "The remaining notes are on the crystal's structure and ground state.", "The Ag ions lie on a symmetry axis and, by a rough count from the net moment, may have their d level partly filled, and no run started from a Jahn–Teller distortion that alternates from ion to ion. So r²SCAN could have missed a gap that needs such a distortion, or an order of the orbitals or charges.", "The ground state's Fermi level lies about 0.2 eV below a gap of about 2.7 eV, with 2 holes between them for every 22 atoms."]}, "run_times": {"this_property": ["r²SCAN single point with independent-particle optics (22 atoms, 8×8×8 k-mesh, 89 empty bands, spin-polarised): 13 min on 16 vCPUs (AMD EPYC)."]}}